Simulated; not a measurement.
{"formula": "SiP2", "space_group": "Pnma", "property": "phonon spectrum", "method": {"name": "harmonic phonons by finite displacements in r²SCAN+rVV10", "program": "The DFT code for the forces and phonopy 4.13 for the interpolation, with our own scripts for the force constants and sums", "known_error": "In our tests of r²SCAN on insulators without moments, the highest optical frequency at Γ, without any longitudinal shift, was typically 1.3% from the measured one (91 crystals) and the entropy at 298 K 1.2% (62), with nine in ten within about 6 and 4%, but one soft polar mode was 30% too low."}, "notes": ["The force constants are from frozen waves at 8 distinct wavevectors, on a superlattice that is at least 6 Å across.", "The LO–TO splitting is from Born charges and ε∞ found by perturbation theory with r²SCAN.", "The sums over the modes are given whether or not the crystal survives to each temperature, and leave out anharmonicity and thermal expansion.", "An instability between the calculated wavevectors could be missed, as could a weak one to a uniform strain.", "The Debye temperature is that of a Debye spectrum with the same mean frequency, and can lie far from the usual one, which rests on the sound waves.", "The dispersion's lines are in the reciprocal axes of the conventional cell, and run from Γ up to the wave that doubles the primitive cell. A point with * is interpolated, which is least sure for the lowest branches, and can make a real mode imaginary. At ζ = 0 the longitudinal modes have their shift for that direction. On a superlattice under 10 Å across, a low mode with * can be off by half or more, as one was in our test of HfVGe.", "Wavevectors q are in the reciprocal axes of the conventional cell.", "The remaining notes are on the crystal's structure and ground state.", "The gap in r²SCAN+rVV10 is typically 20 to 30% too narrow, by our tests."], "caution": "Some of these results are doubtful; see the notes after them.", "values": {"has_imaginary_modes": false, "highest_frequency_cm-1": 544, "optical_frequencies_at_gamma_cm-1": [32, 42, 61, 78, 79, 94, 97, 100, 102, 116, 119, 130, 139, 149, 151, 153, 154, 159, 162, 177, 178, 208, 211, 219, 222, 224, 230, 231, 232, 303, 306, 311, 315, 329, 334, 361, 362, 401, 401, 401, 401, 436, 438, 440, 442, 455, 456, 464, 464, 466, 466, 467, 468, 479, 479, 487, 488, 492, 493, 497, 499, 499, 503, 510, 512, 522, 524, 543, 544], "frequencies_at_zone_boundary_cm-1": {"q = (0, 0, 1/2)": [23, 23, 29, 29, 42, 42, 78, 78, 96, 96, 101, 101, 118, 118, 135, 135, 150, 150, 153, 153, 161, 161, 177, 177, 209, 209, 222, 222, 224, 224, 233, 233, 304, 304, 313, 313, 332, 332, 362, 362, 401, 401, 401, 401, 437, 437, 442, 442, 456, 456, 464, 464, 466, 466, 468, 468, 479, 479, 488, 488, 493, 493, 498, 498, 502, 502, 512, 512, 523, 523, 543, 543], "q = (1/2, 0, 1/2)": [39, 39, 55, 55, 68, 68, 69, 69, 79, 79, 83, 83, 131, 131, 134, 134, 150, 150, 151, 151, 171, 171, 172, 172, 208, 208, 209, 209, 229, 229, 235, 235, 307, 307, 308, 308, 348, 348, 348, 348, 401, 401, 401, 401, 439, 439, 440, 440, 459, 459, 459, 459, 465, 465, 466, 466, 490, 490, 491, 491, 495, 495, 496, 496, 504, 504, 507, 507, 535, 535, 536, 536], "q = (1/2, 0, 0)": [42, 42, 52, 52, 65, 65, 71, 71, 78, 78, 84, 84, 129, 129, 136, 136, 150, 150, 151, 151, 171, 171, 172, 172, 206, 206, 212, 212, 229, 229, 235, 235, 306, 306, 309, 309, 347, 347, 350, 350, 401, 401, 401, 401, 438, 438, 440, 440, 459, 459, 460, 460, 465, 465, 466, 466, 490, 490, 491, 491, 494, 494, 498, 498, 502, 502, 509, 509, 534, 534, 537, 537], "q = (0, 1/2, 0)": [131, 131, 135, 135, 136, 136, 143, 143, 144, 144, 146, 146, 165, 165, 185, 185, 197, 197, 215, 215, 220, 220, 227, 227, 237, 237, 239, 239, 241, 241, 242, 242, 326, 326, 328, 328, 344, 344, 361, 361, 383, 383, 388, 388, 388, 388, 394, 394, 444, 444, 454, 454, 456, 456, 465, 465, 466, 466, 467, 467, 473, 473, 475, 475, 481, 481, 486, 486, 502, 502, 531, 531], "q = (0, 1/2, 1/2)": [131, 131, 136, 136, 136, 136, 143, 143, 144, 144, 145, 145, 165, 165, 185, 185, 197, 197, 215, 215, 221, 221, 227, 227, 238, 238, 239, 239, 240, 240, 244, 244, 326, 326, 328, 328, 344, 344, 361, 361, 383, 383, 388, 388, 388, 388, 394, 394, 444, 444, 453, 453, 457, 457, 465, 465, 466, 466, 467, 467, 473, 473, 475, 475, 481, 481, 486, 486, 502, 502, 531, 531], "q = (1/2, 1/2, 0)": [135, 135, 135, 135, 140, 140, 140, 140, 149, 149, 149, 149, 164, 164, 164, 164, 217, 217, 217, 217, 221, 221, 221, 221, 235, 235, 235, 235, 241, 241, 241, 241, 327, 327, 327, 327, 354, 354, 354, 354, 385, 385, 385, 385, 391, 391, 391, 391, 449, 449, 449, 449, 460, 460, 460, 460, 466, 466, 466, 466, 474, 474, 474, 474, 483, 483, 483, 483, 517, 517, 517, 517], "q = (1/2, 1/2, 1/2)": [137, 137, 137, 137, 138, 138, 138, 138, 150, 150, 150, 150, 164, 164, 164, 164, 217, 217, 217, 217, 221, 221, 221, 221, 235, 235, 235, 235, 241, 241, 241, 241, 327, 327, 327, 327, 354, 354, 354, 354, 385, 385, 385, 385, 391, 391, 391, 391, 449, 449, 449, 449, 460, 460, 460, 460, 466, 466, 466, 466, 474, 474, 474, 474, 483, 483, 483, 483, 517, 517, 517, 517]}, "dispersion_cm-1": {"(ζ, 0, 0)": {"ζ = 0": [0, 0, 0, 32, 42, 61, 78, 79, 94, 97, 100, 102, 116, 119, 130, 139, 149, 151, 153, 154, 159, 162, 177, 178, 208, 211, 219, 222, 226, 230, 231, 232, 303, 306, 311, 315, 329, 334, 361, 363, 401, 401, 401, 401, 437, 437, 440, 442, 455, 456, 464, 464, 466, 466, 467, 468, 479, 481, 487, 488, 492, 493, 497, 499, 503, 507, 510, 512, 524, 532, 543, 544], "ζ = 1/4*": [22, 34, 35, 47, 49, 57, 71, 77, 87, 90, 93, 97, 121, 126, 134, 137, 150, 151, 151, 152, 164, 166, 176, 176, 206, 210, 212, 219, 226, 230, 232, 235, 303, 306, 309, 312, 335, 340, 358, 358, 401, 401, 401, 401, 437, 438, 439, 441, 456, 457, 463, 464, 464, 465, 467, 467, 485, 487, 488, 489, 491, 492, 498, 499, 502, 507, 508, 511, 527, 534, 540, 542], "ζ = 1/2": [42, 42, 52, 52, 65, 65, 71, 71, 78, 78, 84, 84, 129, 129, 136, 136, 150, 150, 151, 151, 171, 171, 172, 172, 206, 206, 212, 212, 229, 229, 235, 235, 306, 306, 309, 309, 347, 347, 350, 350, 401, 401, 401, 401, 438, 438, 440, 440, 459, 459, 460, 460, 465, 465, 466, 466, 490, 490, 491, 491, 494, 494, 498, 498, 502, 502, 509, 509, 534, 534, 537, 537]}, "(0, ζ, 0)": {"ζ = 0": [0, 0, 0, 32, 42, 61, 78, 79, 94, 97, 100, 102, 116, 119, 130, 139, 150, 151, 153, 154, 159, 162, 177, 178, 208, 211, 219, 222, 223, 230, 231, 232, 303, 306, 311, 315, 329, 334, 361, 362, 401, 401, 401, 401, 436, 437, 440, 442, 455, 456, 464, 466, 466, 466, 467, 468, 479, 479, 487, 488, 493, 497, 499, 499, 503, 508, 510, 512, 522, 524, 543, 544], "ζ = 1/4*": [72, 79, 86, 93, 97, 104, 107, 109, 115, 116, 118, 120, 149, 150, 150, 152, 200, 202, 204, 205, 210, 210, 210, 210, 217, 217, 224, 226, 242, 243, 243, 247, 308, 309, 309, 311, 340, 343, 349, 349, 398, 398, 399, 399, 409, 410, 413, 414, 451, 451, 453, 454, 461, 463, 464, 464, 476, 476, 482, 482, 483, 483, 489, 490, 491, 493, 497, 499, 520, 521, 526, 526], "ζ = 1/2": [131, 131, 135, 135, 136, 136, 143, 143, 144, 144, 146, 146, 165, 165, 185, 185, 197, 197, 215, 215, 220, 220, 227, 227, 237, 237, 239, 239, 241, 241, 242, 242, 326, 326, 328, 328, 344, 344, 361, 361, 383, 383, 388, 388, 388, 388, 394, 394, 444, 444, 454, 454, 456, 456, 465, 465, 466, 466, 467, 467, 473, 473, 475, 475, 481, 481, 486, 486, 502, 502, 531, 531]}, "(0, 0, ζ)": {"ζ = 0": [0, 0, 0, 32, 42, 61, 78, 79, 94, 97, 100, 102, 116, 119, 130, 139, 149, 151, 153, 154, 159, 162, 177, 178, 208, 211, 219, 222, 223, 231, 231, 232, 303, 306, 311, 315, 329, 334, 361, 362, 401, 401, 401, 401, 436, 437, 441, 442, 456, 456, 464, 464, 466, 466, 467, 468, 479, 479, 487, 488, 492, 493, 497, 499, 500, 503, 512, 512, 522, 524, 543, 544], "ζ = 1/4*": [12, 15, 22, 30, 39, 56, 78, 79, 95, 97, 100, 102, 117, 119, 132, 138, 150, 151, 153, 154, 160, 162, 177, 177, 208, 210, 220, 222, 223, 228, 231, 233, 303, 305, 312, 314, 330, 334, 361, 362, 401, 401, 401, 401, 436, 437, 441, 442, 456, 456, 464, 464, 466, 466, 467, 468, 479, 479, 487, 488, 492, 493, 498, 499, 501, 503, 512, 512, 522, 524, 543, 544], "ζ = 1/2": [23, 23, 29, 29, 42, 42, 78, 78, 96, 96, 101, 101, 118, 118, 135, 135, 150, 150, 153, 153, 161, 161, 177, 177, 209, 209, 222, 222, 224, 224, 233, 233, 304, 304, 313, 313, 332, 332, 362, 362, 401, 401, 401, 401, 437, 437, 442, 442, 456, 456, 464, 464, 466, 466, 468, 468, 479, 479, 488, 488, 493, 493, 498, 498, 502, 502, 512, 512, 523, 523, 543, 543]}}, "density_of_states": {"bin_width_cm-1": 40, "percent_of_modes": [1, 4, 6, 11, 6, 14, 3, 4, 7, 6, 6, 16, 13, 4]}, "mean_frequency_cm-1": 316, "mean_frequency_by_element_cm-1": {"Si": 358, "P": 294}, "debye_temperature_of_the_mean_frequency_K": 606, "widest_gap_cm-1": 46, "branch_groups": [{"branches": 32, "range_cm-1": [0, 257], "kinetic_energy_percent": {"P": 72, "Si": 28}}, {"branches": 8, "range_cm-1": [303, 363], "kinetic_energy_percent": {"P": 95}}, {"branches": 32, "range_cm-1": [383, 544], "kinetic_energy_percent": {"P": 55, "Si": 45}}], "zero_point_energy_meV_per_atom": 58.7, "vibrational_free_energy_meV_per_atom": {"50 K": 58, "100 K": 57, "200 K": 47, "298 K": 29, "600 K": -63, "1000 K": -241}, "vibrational_entropy_J_per_K_mol_atoms": {"50 K": 1.4, "100 K": 5.2, "200 K": 13.7, "298 K": 21.0, "600 K": 36.5, "1000 K": 48.8}, "isochoric_heat_capacity_J_per_K_mol_atoms": {"50 K": 3.0, "100 K": 8.3, "200 K": 16.3, "298 K": 20.1, "600 K": 23.6, "1000 K": 24.4}, "isochoric_specific_heat_at_298_K_J_per_g_K": 0.671, "mean_on_site_force_constant_N_per_m": {"Si": 254, "P": 193}, "rms_displacement_along_one_axis_at_298_K_Å": {"Si": 0.1, "P": 0.103}, "rms_displacement_along_one_axis_at_0_K_Å": {"Si": 0.05, "P": 0.052}, "rms_displacement_by_axis_at_298_K_Å": {"Si": {"a": 0.101, "b": 0.084, "c": 0.112}, "P": {"a": 0.107, "b": 0.091, "c": 0.111}}}, "measured": ["Measured on SiP2 (Pa-3): highest zone-centre phonon 485 cm⁻¹ (Raman scattering)."], "structure": {"cell": {"a": 10.166, "b": 3.435, "c": 14.132}, "sites": [["Si", "4c", 0.1234, 0.25, 0.1557], ["Si", "4c", 0.1603, 0.25, 0.7692], ["P", "4c", 0.0062, 0.25, 0.884], ["P", "4c", 0.0903, 0.25, 0.6125], ["P", "4c", 0.2051, 0.25, 0.3041], ["P", "4c", 0.2935, 0.25, 0.0514]], "relaxed_in": "r²SCAN+rVV10", "starting_structure": "a calculated one from the Materials Cloud three-dimensional crystals database, as copied in the data set Massive Atomic Diversity"}, "ground_state": {"method": "r²SCAN+rVV10", "program": "dft", "energy_above_hull_meV_per_atom": 18, "magnetic_order": "none"}, "notes_on_the_results": {"notes": ["The optical frequencies at Γ are without the shift of the longitudinal modes, which takes none above the highest.", "The zone's boundary is listed only where a wave doubles the cell. The softest mode there has 69% of its kinetic energy on P and 31% on Si, and moves the atoms mostly along b.", "The displacements are rough, since they rest on long waves that slide layers, chains or molecules past one another.", "The remaining notes are on the crystal's structure and ground state.", "The crystal lies 18 meV per atom above another structure of this formula, a measured one (COD 8104412) in space group Pa-3, whose strongest bonds, judged by their lengths, form a three-dimensional network."]}, "run_times": {"this_property": ["r²SCAN+rVV10 single point, 98 runs: from 8 s (24 atoms, 64 k-points) to 57 s (48 atoms, 32 k-points) on 16 vCPUs, summing to 42 min.", "r²SCAN DFPT permittivity and Born charges with their ground state (24 atoms, 32 k-points, further k-points of its own for the field's response): 90 s on 16 vCPUs (AMD EPYC).", "phonopy, phonon spectrum and thermal properties from given force constants (24 atoms): 7 s on 4 vCPUs (Intel Xeon).", "phonopy, phonon density of states from given force constants (24 atoms): 2 s on 4 vCPUs (Intel Xeon).", "phonopy, phonon dispersion from given force constants (24 atoms): 2 s on 4 vCPUs (Intel Xeon).", "Together these used 12 vCPU-hours."]}}